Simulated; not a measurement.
{"material": "amorphous Mg₀.₆Ga₀.₄O₁.₂ on monolayer WSe₂", "family": "amorphous insulators on monolayer channels", "design": {"channel": "WSe2", "host": "Mg", "guest": "Ga", "share": 0.4, "nitrogen": 0}, "what": "one periodic stack of amorphous Mg₀.₆Ga₀.₄O₁.₂ and monolayer WSe₂, with two interfaces", "formula": "Ga28Mg42W12H8O88Se24", "method": "A stack is periodic, with one perfect trigonal prismatic sheet of 12 formula units between the two faces of a film of the insulator. The film was melted and quenched alone by the learned potential PET-MAD, with every mass set to 25 u, and four hydrogens on each face, which extra anions balance (two H₂O in an oxide). Restraints kept it within 21 Å, the anions apart, and each hydrogen on an anion near its face. That potential, with D3's dispersion, laid the sheet on the film and set the stack's height. Then r²SCAN+rVV10 relaxed its atoms for up to about eight steps at Γ, and r²SCAN at one other k-point lined up the sheet and the film's middle by the potentials at their atoms. The insulator's edges are medians over 6 cells of the glass alone, which PET-MAD quenched and r²SCAN relaxed. They are from PBE0 with 1/ε∞ of exact exchange, in one snapshot of PET-MAD's zero-point and 300 K vibrations. The sheet is cut from the 2H crystal, as r²SCAN+rVV10 relaxes that. Its edges are the free sheet's in HSE06, each moved as spin–orbit coupling moves r²SCAN's. The code is our DFT code, but for the crystal, the spin–orbit shifts and the glass's ε∞, which are VASP's.", "check_against_measurements": {"summary": "This method failed its check, against 20 barriers for holes by photoemission on MoS₂ and WS₂ of one or more layers. A change of insulator was 1.31 eV off (root mean square), where 0.5 was allowed and predicting no change gives 1.28. The values were 1.0 eV off, and the worst, one each of TiO₂ and ZnO, 2.5 eV. Three changes of channel on silica were 0.95 eV off, against 0.57. Six conduction edges by internal photoemission were from 0.4 eV too low to 1.4 eV too high. These figures are from before hydrogen was tethered to the anions in the melt. The channel's gap, which the barrier for electrons subtracts, is unchecked, as are the density, the permittivity and the bonds.", "properties": {}}, "caveats": ["The barriers rest on the dipoles of the film's faces, which the potential and the assumed amount of hydrogen set, and the standard errors leave that out. The potential feels no long-range field, and nothing keeps a film unpolarised. So a stack's barriers are for the film's middle, between faces whose own can differ by 2 eV. An insulator that is grown on a sheet may meet it quite differently, and its screening of the sheet's gap isn't included.", "A stack has a gap if r²SCAN gives it over 0.3 eV at its one k-point. The others are averaged in, and the mean is unsound if they are the majority.", "By our own rule, a cell is partly crystallised if its cations' strongest Bragg peak is over half a perfect crystal's. Glassy ones have 0.15 to 0.4 of it, and some lie between.", "The hybrid's gaps of these glasses can miss those of real films by about 2 eV either way. Silica's is 9.9 eV against a measured 8.9 (Afanas'ev and Stesmans, 2000).", "The quick quench leaves defects in some films, such as molecules of water, or silicon with under four anions."], "this_stack": {"electron_barrier_ev": 1.193, "hole_barrier_ev": 2.359, "r2scan_gap_at_one_k_point_ev": 2.18}, "mean_of_all_stacks": {"electron_barrier_ev": 1.12, "hole_barrier_ev": 2.432, "percent_with_a_gap": 100.0}, "partly_crystallised": false, "strongest_bragg_peak_of_the_cations": 0.149, "closest_pair_across_without_hydrogen": {"atoms": "Se–O", "angstrom": 3.11}, "hydrogens_on_no_anion": 0, "oxygens_with_two_or_more_hydrogens": 0, "quench_ps": 15.6, "structure_from_learned_potential": {"lattice_angstrom": [[11.424, 0.0, 0.0], [-5.712, 9.894, 0.0], [0.0, 0.0, 27.484]], "sites_fractional": [["W", 0.1699, 0.6851, 0.0583], ["Se", 0.8384, 0.3526, 0.998], ["Se", 0.8378, 0.3541, 0.1183], ["W", 0.3367, 0.0192, 0.0582], ["Se", 0.0056, 0.6869, 0.9969], ["Se", 0.0035, 0.6867, 0.1184], ["W", 0.1707, 0.1861, 0.0577], ["Se", 0.8392, 0.8548, 0.9963], ["Se", 0.8372, 0.8531, 0.1178], ["W", 0.3375, 0.5196, 0.0578], ["Se", 0.0048, 0.1865, 0.9971], ["Se", 0.004, 0.1855, 0.1185], ["W", 0.5049, 0.8526, 0.0579], ["Se", 0.1708, 0.5195, 0.9975], ["Se", 0.1712, 0.5193, 0.1188], ["W", 0.5031, 0.3535, 0.0574], ["Se", 0.1719, 0.0198, 0.997], ["Se", 0.1702, 0.0193, 0.1184], ["W", 0.671, 0.6892, 0.0564], ["Se", 0.3369, 0.3528, 0.997], ["Se", 0.3378, 0.353, 0.1184], ["W", 0.8377, 0.0199, 0.0575], ["Se", 0.5026, 0.6863, 0.9966], ["Se", 0.505, 0.6862, 0.1182], ["W", 0.6717, 0.1857, 0.0583], ["Se", 0.3367, 0.8511, 0.9984], ["Se", 0.3379, 0.8529, 0.1182], ["W", 0.8394, 0.521, 0.0572], ["Se", 0.5052, 0.1867, 0.9984], ["Se", 0.5044, 0.1873, 0.1182], ["W", 0.0044, 0.8533, 0.0574], ["Se", 0.6712, 0.5197, 0.9967], ["Se", 0.6719, 0.5236, 0.1153], ["W", 0.0052, 0.3528, 0.0581], ["Se", 0.6702, 0.0194, 0.997], ["Se", 0.6714, 0.0192, 0.1185], ["O", 0.4013, 0.2304, 0.3834], ["Mg", 0.2727, 0.6457, 0.6037], ["O", 0.6408, 0.0283, 0.3394], ["Ga", 0.8679, 0.265, 0.5301], ["Ga", 0.1544, 0.3368, 0.5733], ["Ga", 0.8787, 0.8024, 0.6594], ["O", 0.0835, 0.1573, 0.5958], ["Mg", 0.5661, 0.0619, 0.8514], ["O", 0.8116, 0.195, 0.4671], ["Ga", 0.7155, 0.4871, 0.6476], ["O", 0.6368, 0.7562, 0.561], ["Mg", 0.2124, 0.1337, 0.403], ["O", 0.487, 0.1669, 0.72], ["O", 0.6073, 0.5112, 0.5177], ["Mg", 0.0248, 0.4062, 0.2903], ["O", 0.7171, 0.7988, 0.6748], ["Mg", 0.642, 0.5795, 0.8043], ["O", 0.5968, 0.2597, 0.4789], ["O", 0.3893, 0.938, 0.5157], ["Mg", 0.4382, 0.5391, 0.5269], ["O", 0.1147, 0.2351, 0.4256], ["O", 0.2094, 0.4528, 0.629], ["O", 0.835, 0.9987, 0.3987], ["O", 0.0588, 0.1523, 0.8108], ["Mg", 0.6334, 0.3533, 0.5415], ["O", 0.7757, 0.5015, 0.8119], ["O", 0.8201, 0.9856, 0.7684], ["Ga", 0.4534, 0.5665, 0.4024], ["O", 0.1112, 0.1055, 0.339], ["Mg", 0.9448, 0.1657, 0.6367], ["Mg", 0.3441, 0.7452, 0.2924], ["O", 0.8379, 0.5517, 0.4384], ["O", 0.7735, 0.7674, 0.8238], ["Mg", 0.4407, 0.3261, 0.7379], ["O", 0.785, 0.5067, 0.5858], ["O", 0.2854, 0.1565, 0.8656], ["O", 0.4722, 0.2213, 0.58], ["O", 0.3111, 0.1021, 0.2531], ["Mg", 0.7217, 0.6386, 0.57], ["O", 0.5935, 0.5452, 0.633], ["O", 0.2463, 0.7835, 0.2398], ["Mg", 0.0218, 0.5979, 0.4697], ["Ga", 0.921, 0.643, 0.379], ["Mg", 0.638, 0.7296, 0.3046], ["Mg", 0.3469, 0.528, 0.775], ["O", 0.2219, 0.9937, 0.44], ["Ga", 0.2363, 0.2202, 0.8113], ["O", 0.4152, 0.0054, 0.8977], ["O", 0.8578, 0.6336, 0.6817], ["Mg", 0.3863, 0.7705, 0.49], ["O", 0.1663, 0.5901, 0.3173], ["O", 0.7379, 0.7439, 0.4637], ["Mg", 0.4893, 0.2598, 0.2512], ["Mg", 0.9516, 0.4962, 0.5839], ["Ga", 0.2512, 0.9371, 0.2788], ["O", 0.7538, 0.0143, 0.6307], ["Ga", 0.3307, 0.0197, 0.7487], ["O", 0.5037, 0.0439, 0.6351], ["Mg", 0.4861, 0.0625, 0.5654], ["Ga", 0.7103, 0.8613, 0.5045], ["O", 0.1058, 0.667, 0.6189], ["Ga", 0.6725, 0.8417, 0.8023], ["O", 0.3879, 0.3867, 0.7997], ["Ga", 0.1883, 0.6153, 0.3846], ["Mg", 0.7239, 0.1805, 0.6268], ["O", 0.5523, 0.948, 0.7287], ["O", 0.0086, 0.606, 0.7438], ["O", 0.1713, 0.9902, 0.554], ["Mg", 0.9759, 0.9153, 0.32], ["O", 0.4861, 0.0247, 0.4208], ["Ga", 0.0908, 0.528, 0.7796], ["Ga", 0.6328, 0.8346, 0.6186], ["Mg", 0.2607, 0.9738, 0.8585], ["Mg", 0.5753, 0.6173, 0.7028], ["O", 0.8053, 0.9091, 0.2999], ["Ga", 0.8262, 0.552, 0.7473], ["O", 0.6695, 0.3128, 0.6579], ["O", 0.4481, 0.6549, 0.2811], ["Mg", 0.6078, 0.075, 0.4814], ["O", 0.8807, 0.0016, 0.511], ["O", 0.6832, 0.2998, 0.3889], ["O", 0.8812, 0.7779, 0.3709], ["O", 0.6316, 0.2867, 0.2966], ["O", 0.3362, 0.6347, 0.541], ["O", 0.0898, 0.4833, 0.4307], ["O", 0.1593, 0.341, 0.2846], ["O", 0.572, 0.8986, 0.8336], ["Mg", 0.2803, 0.1771, 0.5796], ["O", 0.2574, 0.1322, 0.7529], ["O", 0.0732, 0.891, 0.8359], ["O", 0.058, 0.1978, 0.6945], ["Ga", 0.7017, 0.2112, 0.3375], ["O", 0.3465, 0.7471, 0.4144], ["O", 0.9237, 0.304, 0.5982], ["Mg", 0.2902, 0.8956, 0.3973], ["Mg", 0.4001, 0.4164, 0.6318], ["O", 0.5854, 0.7444, 0.3767], ["O", 0.2792, 0.8747, 0.7042], ["O", 0.4136, 0.3645, 0.289], ["O", 0.33, 0.3688, 0.5646], ["Ga", 0.1894, 0.38, 0.6906], ["Ga", 0.7875, 0.3485, 0.8271], ["O", 0.0682, 0.8393, 0.286], ["O", 0.9502, 0.4863, 0.2422], ["O", 0.6405, 0.3994, 0.2147], ["Mg", 0.7887, 0.3531, 0.4494], ["O", 0.363, 0.5082, 0.461], ["Mg", 0.073, 0.7929, 0.5784], ["O", 0.5809, 0.5109, 0.4023], ["Mg", 0.929, 0.1207, 0.4539], ["Ga", 0.509, 0.1942, 0.4202], ["O", 0.3303, 0.2188, 0.6543], ["O", 0.7956, 0.1806, 0.7037], ["Mg", 0.4156, 0.8253, 0.7907], ["O", 0.9, 0.4385, 0.5142], ["Ga", 0.8087, 0.0443, 0.3351], ["Mg", 0.7671, 0.4705, 0.2718], ["O", 0.6392, 0.4971, 0.735], ["O", 0.0969, 0.7107, 0.4019], ["O", 0.8971, 0.2388, 0.33], ["O", 0.949, 0.3723, 0.8064], ["Ga", 0.1757, 0.399, 0.4585], ["Mg", 0.0569, 0.6639, 0.2823], ["Mg", 0.9449, 0.9508, 0.8123], ["O", 0.6812, 0.1605, 0.5535], ["O", 0.4525, 0.77, 0.6397], ["O", 0.3669, 0.9642, 0.8046], ["Mg", 0.2304, 0.2007, 0.2846], ["O", 0.1033, 0.7467, 0.5137], ["O", 0.3779, 0.4532, 0.7022], ["O", 0.7115, 0.2513, 0.8843], ["O", 0.0499, 0.9008, 0.6812], ["Ga", 0.7638, 0.8146, 0.4017], ["Mg", 0.9661, 0.2147, 0.7648], ["O", 0.6653, 0.5696, 0.2955], ["O", 0.3301, 0.8902, 0.327], ["O", 0.2668, 0.6427, 0.7955], ["O", 0.5431, 0.6759, 0.769], ["O", 0.1442, 0.415, 0.7489], ["O", 0.6539, 0.1952, 0.7974], ["Mg", 0.7393, 0.9796, 0.7063], ["O", 0.9012, 0.8038, 0.5919], ["Ga", 0.4821, 0.1955, 0.6489], ["Ga", 0.2245, 0.9263, 0.499], ["O", 0.5861, 0.8876, 0.4732], ["Mg", 0.5523, 0.3826, 0.3469], ["O", 0.0714, 0.3217, 0.5153], ["Mg", 0.5409, 0.896, 0.397], ["Ga", 0.3382, 0.4772, 0.2978], ["Mg", 0.1012, 0.2723, 0.3557], ["Ga", 0.6843, 0.5579, 0.4573], ["O", 0.9001, 0.5463, 0.3248], ["Ga", 0.436, 0.8972, 0.6761], ["Mg", 0.1546, 0.0969, 0.6899], ["Mg", 0.9946, 0.9882, 0.5585], ["Mg", 0.086, 0.7371, 0.6869], ["Ga", 0.6402, 0.1475, 0.7348], ["O", 0.3011, 0.4741, 0.3647], ["H", 0.6319, 0.4569, 0.1914], ["H", 0.2553, 0.7901, 0.2049], ["H", 0.587, 0.5175, 0.2748], ["H", 0.9502, 0.4705, 0.2078], ["H", 0.0162, 0.7944, 0.8368], ["H", 0.4319, 0.0388, 0.9303], ["H", 0.7543, 0.2853, 0.9153], ["H", 0.3746, 0.2222, 0.8761]]}, "structure_after_r2scan": {"lattice_angstrom": [[11.424, 0.0, 0.0], [-5.712, 9.894, 0.0], [0.0, 0.0, 27.484]], "sites_fractional": [["W", 0.1407, 0.7186, 0.0607], ["Se", 0.8093, 0.3865, 0.9998], ["Se", 0.8089, 0.3864, 0.1207], ["W", 0.3077, 0.0527, 0.0601], ["Se", 0.9758, 0.7199, 0.9994], ["Se", 0.9744, 0.7195, 0.1214], ["W", 0.1421, 0.2195, 0.0601], ["Se", 0.8098, 0.8878, 0.9989], ["Se", 0.8084, 0.8865, 0.1207], ["W", 0.3094, 0.5534, 0.0601], ["Se", 0.9757, 0.2198, 0.9992], ["Se", 0.9756, 0.2195, 0.1211], ["W", 0.4752, 0.886, 0.06], ["Se", 0.1421, 0.5532, 0.9996], ["Se", 0.1426, 0.5523, 0.1212], ["W", 0.475, 0.3863, 0.0599], ["Se", 0.1418, 0.0528, 0.9991], ["Se", 0.1417, 0.0529, 0.1211], ["W", 0.6419, 0.7217, 0.0592], ["Se", 0.3084, 0.3864, 0.9992], ["Se", 0.3091, 0.3864, 0.1209], ["W", 0.8091, 0.0535, 0.0601], ["Se", 0.4745, 0.7202, 0.9986], ["Se", 0.4759, 0.7203, 0.1208], ["W", 0.6419, 0.2192, 0.0603], ["Se", 0.3061, 0.8839, 0.0], ["Se", 0.3088, 0.8869, 0.1207], ["W", 0.8092, 0.5536, 0.06], ["Se", 0.4752, 0.2196, 0.9995], ["Se", 0.4745, 0.2192, 0.1207], ["W", 0.9754, 0.8864, 0.0601], ["Se", 0.6422, 0.5536, 0.999], ["Se", 0.6418, 0.5559, 0.1192], ["W", 0.976, 0.386, 0.0602], ["Se", 0.6421, 0.0528, 0.9993], ["Se", 0.642, 0.0527, 0.121], ["O", 0.407, 0.2207, 0.3815], ["Mg", 0.28, 0.6377, 0.6034], ["O", 0.6464, 0.0198, 0.3379], ["Ga", 0.8736, 0.2567, 0.5291], ["Ga", 0.1596, 0.3278, 0.5725], ["Ga", 0.8848, 0.7946, 0.6588], ["O", 0.0894, 0.1486, 0.5955], ["Mg", 0.5756, 0.0555, 0.8519], ["O", 0.8163, 0.186, 0.4661], ["Ga", 0.7215, 0.4798, 0.6469], ["O", 0.6453, 0.7511, 0.5611], ["Mg", 0.2184, 0.1251, 0.4016], ["O", 0.4929, 0.1586, 0.7206], ["O", 0.6123, 0.503, 0.5172], ["Mg", 0.0326, 0.3971, 0.2881], ["O", 0.7242, 0.7922, 0.6749], ["Mg", 0.6464, 0.5708, 0.8038], ["O", 0.6028, 0.2519, 0.4776], ["O", 0.3961, 0.9302, 0.5152], ["Mg", 0.4419, 0.5275, 0.5255], ["O", 0.1192, 0.2262, 0.4243], ["O", 0.2169, 0.4438, 0.6285], ["O", 0.8373, 0.9891, 0.3977], ["O", 0.0654, 0.1462, 0.8108], ["Mg", 0.6387, 0.3444, 0.5405], ["O", 0.7811, 0.4938, 0.8117], ["O", 0.8262, 0.9792, 0.7685], ["Ga", 0.4578, 0.5567, 0.4012], ["O", 0.1183, 0.0972, 0.3373], ["Mg", 0.9517, 0.1585, 0.6364], ["Mg", 0.3494, 0.7359, 0.292], ["O", 0.8425, 0.5429, 0.4375], ["O", 0.7808, 0.7599, 0.8232], ["Mg", 0.4467, 0.3196, 0.7373], ["O", 0.7908, 0.4988, 0.5852], ["O", 0.2958, 0.1551, 0.8659], ["O", 0.4783, 0.2127, 0.5799], ["O", 0.3199, 0.0945, 0.2501], ["Mg", 0.7269, 0.6305, 0.5693], ["O", 0.599, 0.5376, 0.6328], ["O", 0.2527, 0.7743, 0.2392], ["Mg", 0.0261, 0.5893, 0.4691], ["Ga", 0.9253, 0.6357, 0.3785], ["Mg", 0.6442, 0.7218, 0.3037], ["Mg", 0.3534, 0.521, 0.7742], ["O", 0.2285, 0.986, 0.4394], ["Ga", 0.2429, 0.2137, 0.811], ["O", 0.4297, 0.0107, 0.8996], ["O", 0.8632, 0.6257, 0.6815], ["Mg", 0.3919, 0.7611, 0.4895], ["O", 0.172, 0.5808, 0.317], ["O", 0.7433, 0.7352, 0.4631], ["Mg", 0.4984, 0.2551, 0.2486], ["Mg", 0.9575, 0.488, 0.5832], ["Ga", 0.2582, 0.9299, 0.2769], ["O", 0.7601, 0.0082, 0.6309], ["Ga", 0.337, 0.0116, 0.7491], ["O", 0.5092, 0.0358, 0.6355], ["Mg", 0.492, 0.0535, 0.5656], ["Ga", 0.7163, 0.853, 0.5039], ["O", 0.1126, 0.6592, 0.6187], ["Ga", 0.6788, 0.8341, 0.8017], ["O", 0.3948, 0.3804, 0.7994], ["Ga", 0.1921, 0.6074, 0.3842], ["Mg", 0.7309, 0.1747, 0.6266], ["O", 0.5586, 0.9407, 0.7292], ["O", 0.013, 0.5954, 0.7433], ["O", 0.1783, 0.9824, 0.5536], ["Mg", 0.9816, 0.9072, 0.3185], ["O", 0.4925, 0.0161, 0.4197], ["Ga", 0.0972, 0.5206, 0.7795], ["Ga", 0.6401, 0.8286, 0.6186], ["Mg", 0.2721, 0.9727, 0.8597], ["Mg", 0.5813, 0.6102, 0.7022], ["O", 0.8115, 0.9016, 0.2981], ["Ga", 0.831, 0.5438, 0.7469], ["O", 0.6752, 0.3059, 0.6582], ["O", 0.4542, 0.6463, 0.28], ["Mg", 0.6124, 0.0659, 0.4807], ["O", 0.8869, 0.994, 0.5101], ["O", 0.6879, 0.2917, 0.3868], ["O", 0.8865, 0.7711, 0.3697], ["O", 0.6404, 0.2788, 0.2935], ["O", 0.343, 0.6255, 0.5407], ["O", 0.0942, 0.4748, 0.43], ["O", 0.1669, 0.3328, 0.2822], ["O", 0.5786, 0.8905, 0.8341], ["Mg", 0.2866, 0.1689, 0.5796], ["O", 0.2625, 0.1231, 0.7535], ["O", 0.0814, 0.8889, 0.8397], ["O", 0.0637, 0.1896, 0.6946], ["Ga", 0.707, 0.2025, 0.3357], ["O", 0.3518, 0.7383, 0.4135], ["O", 0.9303, 0.2962, 0.5976], ["Mg", 0.2963, 0.8876, 0.3964], ["Mg", 0.4049, 0.4107, 0.6312], ["O", 0.5902, 0.7348, 0.3757], ["O", 0.2851, 0.8658, 0.7048], ["O", 0.4212, 0.356, 0.2866], ["O", 0.3353, 0.3594, 0.5639], ["Ga", 0.1947, 0.3717, 0.6904], ["Ga", 0.7943, 0.3423, 0.8273], ["O", 0.0749, 0.8332, 0.2837], ["O", 0.9583, 0.4806, 0.2415], ["O", 0.6496, 0.4001, 0.2118], ["Mg", 0.794, 0.344, 0.4477], ["O", 0.3668, 0.4986, 0.4598], ["Mg", 0.0797, 0.7846, 0.5777], ["O", 0.5851, 0.5008, 0.4015], ["Mg", 0.9328, 0.1113, 0.4524], ["Ga", 0.5147, 0.1854, 0.4188], ["O", 0.3373, 0.2126, 0.6551], ["O", 0.8021, 0.1744, 0.7042], ["Mg", 0.4221, 0.8184, 0.791], ["O", 0.9049, 0.43, 0.5134], ["Ga", 0.8144, 0.0359, 0.3339], ["Mg", 0.7749, 0.4649, 0.2704], ["O", 0.6445, 0.49, 0.7349], ["O", 0.1016, 0.7035, 0.401], ["O", 0.9043, 0.2299, 0.3282], ["O", 0.9568, 0.3665, 0.8077], ["Ga", 0.1795, 0.3898, 0.4575], ["Mg", 0.064, 0.6572, 0.2829], ["Mg", 0.9527, 0.9446, 0.8123], ["O", 0.687, 0.1528, 0.5531], ["O", 0.4595, 0.7621, 0.6402], ["O", 0.3733, 0.9571, 0.8054], ["Mg", 0.238, 0.1917, 0.2827], ["O", 0.1093, 0.7385, 0.5129], ["O", 0.3834, 0.4468, 0.7022], ["O", 0.7196, 0.2473, 0.885], ["O", 0.0554, 0.8927, 0.6817], ["Ga", 0.7682, 0.8054, 0.4011], ["Mg", 0.9717, 0.2075, 0.7647], ["O", 0.6703, 0.5613, 0.2949], ["O", 0.3338, 0.8814, 0.326], ["O", 0.2735, 0.6355, 0.7957], ["O", 0.5496, 0.6691, 0.7686], ["O", 0.1497, 0.4081, 0.7485], ["O", 0.6622, 0.1876, 0.7978], ["Mg", 0.7459, 0.9731, 0.7062], ["O", 0.9078, 0.7956, 0.5915], ["Ga", 0.4884, 0.1883, 0.6489], ["Ga", 0.2311, 0.9182, 0.4984], ["O", 0.5915, 0.8785, 0.4726], ["Mg", 0.5591, 0.3741, 0.3457], ["O", 0.0768, 0.3134, 0.5146], ["Mg", 0.5476, 0.8876, 0.3963], ["Ga", 0.3453, 0.4681, 0.296], ["Mg", 0.1091, 0.2649, 0.354], ["Ga", 0.6887, 0.5488, 0.4566], ["O", 0.9051, 0.5406, 0.324], ["Ga", 0.4421, 0.8891, 0.6764], ["Mg", 0.1608, 0.0887, 0.6903], ["Mg", 0.0007, 0.9801, 0.5576], ["Mg", 0.0915, 0.7282, 0.6867], ["Ga", 0.6463, 0.1403, 0.7351], ["O", 0.3077, 0.461, 0.3628], ["H", 0.6375, 0.466, 0.1943], ["H", 0.2553, 0.7772, 0.2043], ["H", 0.5907, 0.5089, 0.2748], ["H", 0.9633, 0.4708, 0.2069], ["H", 0.0225, 0.7929, 0.8432], ["H", 0.4539, 0.0709, 0.9269], ["H", 0.7638, 0.2824, 0.9156], ["H", 0.3857, 0.2235, 0.8749]]}, "definitions": "The barrier for holes is the channel's valence edge less the insulator's, and that for electrons is the insulator's conduction edge less the channel's. By our own rule, the glass's valence edge passes over one filled level for every 20 anions, which in oxides usually puts it 0.2 to 0.7 eV under the highest, and with nitrogen can put it further. Its conduction edge passes over up to as many empty levels that are spread over fewer than ten atoms.", "run_times": ["r²SCAN and HSE06 on the channel in our DFT code, 2 runs (3 to 12 atoms): 24 to 45 s each on 16 vCPUs (AMD EPYC, Intel Xeon).", "melt, quench and vibrations of the glass with PET-MAD, 6 runs (132 atoms): 2,598 to 3,046 s each on 4 vCPUs (AMD EPYC).", "r²SCAN relaxation of the glass in our DFT code, 6 runs (132 atoms): 172 to 951 s each on 16 vCPUs (AMD EPYC, Intel Xeon).", "levels of the glass in our DFT code, once with HSE06 and twice with dielectric-dependent PBE0, 6 runs (132 atoms): 370 to 1,791 s each on 16 vCPUs (AMD EPYC, Intel Xeon).", "melt and quench of the film with PET-MAD, 16 runs (166 atoms): 1,949 to 3,165 s each on 4 vCPUs (AMD EPYC).", "relaxation of the sheet on the film with PET-MAD and D3, 16 runs (202 atoms): 520 to 749 s each on 4 vCPUs (AMD EPYC).", "r²SCAN+rVV10 relaxation of the stack in our DFT code, 16 runs (202 atoms): 81 to 193 s each on 16 vCPUs (AMD EPYC, Intel Xeon)."]}